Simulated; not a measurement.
{"formula": "Bi2MgTiO6", "space_group": "P4mm", "property": "Bader charges", "method": {"name": "r²SCAN, with Bader's analysis of the density", "program": "our DFT code", "known_error": "In our tests on over 100 crystals, our DFT code's and VASP's mean charges of an element differed by 0.01 e in the median, and by about 0.3 e at most, in perchlorates, where our DFT code's match a calculation with all the electrons."}, "notes": ["Sites are numbered by element in the order of the structure's list, and are given only where an element's atoms differ by 0.05 e or more.", "A Bader charge is not an oxidation state: in a salt it's usually smaller, and in an alloy it also counts how the atoms share the space.", "Our own script averages the atoms' charges, and gives any maximum of the density on a bond between two like atoms of a non-metal or metalloid to those atoms.", "The values leave out spin–orbit coupling.", "The remaining notes are on the crystal's structure and ground state.", "The gap in r²SCAN is typically 20 to 30% too narrow, by our tests.", "With spin–orbit coupling a gap in r²SCAN is usually too narrow, so it needn't be nearer the real one than the gap without."], "values": {"mean_charges_e": {"Bi": 1.95, "Mg": 1.75, "Ti": 2.27, "O": -1.32}, "charges_of_unlike_sites_e": {"O1": -1.43, "O2": -1.23, "O3": -1.31}, "mean_basin_volumes_Å3": {"Bi": 18.8, "Mg": 4.8, "Ti": 7.4, "O": 13.9}}, "structure": {"cell": {"a": 5.28, "c": 4.769}, "sites": [["Bi", "2c", 0.5, 0, 0], ["Mg", "1a", 0, 0, 0.4279], ["Ti", "1b", 0.5, 0.5, 0.4216], ["O", "1a", 0, 0, 0.8353], ["O", "1b", 0.5, 0.5, 0.7924], ["O", "4d", 0.2574, 0.2574, 0.2838]], "relaxed_in": "r²SCAN", "starting_structure": "a calculated one from the Alexandria database"}, "ground_state": {"method": "r²SCAN", "program": "our DFT code", "energy_above_hull_meV_per_atom": 63, "magnetic_order": "none"}, "notes_on_the_results": {"notes": ["The remaining notes are on the crystal's structure and ground state.", "Another structure of this formula, one from the Materials Project in space group R3, lies 49 meV per atom below the crystal."]}, "run_times": {"this_property": ["Our DFT code, r²SCAN single point with Bader charges (10 atoms, 288 k-points): 10 s on 4 vCPUs (AMD EPYC)."]}}